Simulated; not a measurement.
{"formula": "SrNi(PO4)2", "space_group": "C2/m", "property": "Bader charges", "method": {"name": "r²SCAN+U (U = 2.4 eV on Ni), with Bader's analysis of the density", "program": "our DFT code", "known_error": "In our tests on over 100 crystals, our DFT code's and VASP's mean charges of an element differed by 0.01 e in the median, and by about 0.3 e at most, in perchlorates, where our DFT code's match a calculation with all the electrons."}, "notes": ["Sites are numbered by element in the order of the structure's list, and are given only where an element's atoms differ by 0.05 e or more.", "A Bader charge is not an oxidation state: in a salt it's usually smaller, and in an alloy it also counts how the atoms share the space.", "Our own script averages the atoms' charges, and gives any maximum of the density on a bond between two like atoms of a non-metal or metalloid to those atoms.", "The remaining notes are on the crystal's structure and ground state.", "In a compound of low-spin Fe, Co or Ni without moments, the gap in r²SCAN+U can be too wide as well as too narrow."], "structure": {"cell": {"a": 7.732, "b": 5.091, "c": 7.264, "beta": 94.49}, "sites": [["Sr", "2a", 0, 0, 0], ["Ni", "2c", 0, 0, 0.5], ["P", "4i", 0.3699, 0, 0.6989], ["O", "4i", 0.2366, 0, 0.5337], ["O", "4i", 0.3111, 0, 0.8927], ["O", "8j", 0.0118, 0.2512, 0.3124]], "relaxed_in": "r²SCAN+U (U = 2.4 eV on Ni)", "starting_structure": "a calculated one from the Alexandria database"}, "values": {"mean_charges_e": {"Sr": 1.73, "Ni": 1.69, "P": 3.86, "O": -1.39}, "charges_of_unlike_sites_e": {"O1": -1.35, "O2": -1.52, "O3": -1.35}, "mean_basin_volumes_Å3": {"Sr": 17.3, "Ni": 6.5, "P": 2.9, "O": 14.1}}, "ground_state": {"method": "r²SCAN+U", "program": "our DFT code", "energy_above_hull_meV_per_atom": 136, "magnetic_order": "none"}, "run_times": {"this_property": ["Our DFT code, r²SCAN+U single point with Bader charges (12 atoms, 288 k-points): 35 s on 4 vCPUs (AMD EPYC)."]}}